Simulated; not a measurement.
{"formula": "FrHg3F9", "space_group": "P6/mmm", "property": "relaxed structure and formation energy", "method": {"name": "r²SCAN", "program": "dft", "known_error": "On oxides and halides in our tests, it missed measured formation enthalpies by 0.07 eV per atom and volumes by 1% on average."}, "notes": ["A learned potential took the relaxation's first steps, and DFT finished it. No distortion of lower symmetry was looked for, except any that an order of spins or orbitals brings, so the crystal may be unstable against one.", "The values with spin–orbit coupling rest on a further run, with no atom moved. All the others leave it out.", "The hull is built from a list of measured and predicted phases of these elements, in the same method. Most of those were relaxed by a learned potential and then loosely by DFT, which in a few left the potential's cell as it was.", "The states at the Fermi level are averaged over about 0.1 eV.", "A label such as F1 counts that element's sites, in the structure's order.", "The formation energy is relative to bcc Fr (a calculated form, as the solid has never been made), solid Hg and F₂ molecules.", "Our list of phases has no other structure of this formula, so none was compared.", "Nearly all the compounds of Fr from which the hull is built are copies of like elements' compounds, so a missing competing phase is likelier than usual.", "Francium has no stable isotope, so this crystal is radioactive."], "caution": "Some of these results are doubtful; see the notes after them.", "values": {"formation_energy_eV_per_atom": -1.617, "energy_above_hull_meV_per_atom": 27, "band_gap_eV": 0.0, "states_at_fermi_level_per_eV_per_atom": 0.31, "unenhanced_sommerfeld_coefficient_mJ_per_K2_per_mol_of_atoms": 0.72, "density_g_per_cm3": 6.55, "volume_Å3_per_atom": 19.41, "magnetic_order": "none", "list_of_orders": [{"order": "parallel spins", "energy_meV_per_magnetic_atom": -1.4}, {"order": "no moments", "energy_meV_per_magnetic_atom": 0}], "formation_energy_with_spin_orbit_eV_per_atom": -1.621, "band_gap_with_spin_orbit_eV": 0.0, "states_at_fermi_level_with_spin_orbit_per_eV_per_atom": 0.31, "dimensions_of_bonding": 3, "is_polar": false, "nearest_neighbours_Å": {"Hg–F": 2.15, "Fr–F": 3.53}, "neighbours": {"Fr": "12 F at 3.53 Å [6 more F at 4.11 Å]", "Hg": "6 F (2 at 2.15 and 4 at 2.19 Å) [HgF₆ octahedron, angles 79 to 101°]", "F1": "2 Hg at 2.15 Å (180° apart)", "F2": "2 Hg at 2.19 Å (139° apart) and 2 Fr at 3.53 Å"}, "lowest_mixture_of_other_formulas": [{"formula": "FrHgF4", "space_group": "C2/c", "share_of_atoms": 0.462, "formation_energy_eV_per_atom": -1.906, "structure_is_by_analogy": true}, {"formula": "HgF2", "space_group": "Fm-3m", "share_of_atoms": 0.346, "formation_energy_eV_per_atom": -1.614, "structure_is_from": "the Materials Project"}, {"formula": "HgF4", "space_group": "P2_1/c", "share_of_atoms": 0.192, "formation_energy_eV_per_atom": -1.067, "structure_is_from": "our own calculations"}], "energy_above_that_mixture_meV_per_atom": 27}, "structure": {"cell": {"a": 8.227, "c": 4.306}, "sites": [["Fr", "1a", 0, 0, 0], ["Hg", "3g", 0.5, 0, 0.5], ["F", "3f", 0.5, 0, 0], ["F", "6m", 0.1966, 0.3932, 0.5]], "relaxed_in": "r²SCAN", "before_relaxation": {"source": "a guess, made by putting other elements into another crystal's structure, with its cell estimated from like compounds, by learned potentials and a fit to DFT's volumes", "space_group": "P6/mmm", "cell": {"a": 8.245, "c": 4.325}, "sites": [["Fr", "1a", 0, 0, 0], ["Hg", "3g", 0.5, 0, 0.5], ["F", "3f", 0.5, 0, 0], ["F", "6m", 0.1947, 0.3894, 0.5]]}}, "notes_on_the_results": {"notes": ["Through its 6 F, Hg shares corners with 6 Hg (Hg–F–Hg 139 to 180°). That count leaves out Fr.", "The relaxed crystal is itself among the listed phases, one built by analogy with a form of CsHg₃F₉.", "This is the lowest state found from eight collinear starts. The list's distances and energies, per Hg, are from rougher runs with fewer k-points, on the structure relaxed from parallel spins. With the two compared states relaxed and with the full k-points, the lowest of them loses its moments.", "By the formula's charges, there are holes on its Hg or its anions, which r²SCAN may spread too far. So the real crystal may have moments or a gap, as most other salts with such holes do in our calculations."]}, "run_times": {"relaxation_and_ground_state": ["The learned potential PET-MAD, first guess at the structure, which DFT may not use (13 atoms): 10 s on 4 vCPUs (AMD EPYC).", "r²SCAN single point, 8 runs (13 atoms): from 11 s (112 k-points, light settings) to 2.7 min (54 k-points, spin-polarised) on 4 vCPUs (Intel Xeon), summing to 6.8 min.", "r²SCAN single point, 6 runs (spin-polarised): from 17 s (26 atoms, 4×4×4 k-mesh, light settings) to 85 s (13 atoms, 432 k-points) on 16 vCPUs, summing to 5.7 min.", "r²SCAN relaxation, 4 runs (13 atoms, 225 k-points, spin-polarised): from 49 s (2 steps) to 2.4 min (6 steps) on 16 vCPUs (Intel Xeon), summing to 6.3 min.", "r²SCAN single point with band energies (13 atoms, 225 k-points, bands at 98 k-points): 28 s on 16 vCPUs (Intel Xeon).", "r²SCAN single point with density of states (13 atoms, 112 k-points, 896-point k-mesh for the density of states): 10 s on 16 vCPUs (Intel Xeon).", "r²SCAN+SOC single point with density of states (13 atoms, 112 k-points, 896-point k-mesh for the density of states): 2.4 min on 16 vCPUs (Intel Xeon).", "Together these used 4.5 vCPU-hours."]}}